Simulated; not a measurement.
{"formula": "Pt2SnBi", "space_group": "Pmmn", "property": "electric field gradients and quadrupole couplings", "method": {"name": "r²SCAN", "program": "dft", "known_error": "These runs use's own PAW data, which differ from the ground state's."}, "notes": ["Spin–orbit coupling is left out, which can move the gradients at and beside Pt, Sn and Bi. In our tests it moved some heavy elements' by next to nothing, and Bi's in Bi₂Se₃ by over half.", "We haven't compared a gradient at Pt with measurement, so the known error doesn't cover it."], "caution": "Some of these results are doubtful; see the notes after them.", "values": {"sites": {"Pt": {"Vzz_1e21_V_per_m2": -17.2, "asymmetry": 0.1}, "Sn": {"Vzz_1e21_V_per_m2": 6.62, "asymmetry": 0.11}, "Bi": {"Vzz_1e21_V_per_m2": -5.83, "asymmetry": 0.94, "Vzz_axis": "along b", "isotope": "209Bi", "quadrupole_coupling_size_MHz": 59.4, "highest_NQR_line_MHz": 9.16}}}, "structure": {"origin_choice": 2, "cell": {"a": 4.193, "b": 5.534, "c": 7.469}, "sites": [["Pt", "4e", 0.25, 0.5026, 0.2324], ["Sn", "2a", 0.25, 0.25, 0.9209], ["Bi", "2b", 0.25, 0.75, 0.5823]], "relaxed_in": "r²SCAN", "starting_structure": "a guess, made by putting other elements into another crystal's structure, and relaxing or resizing it with learned potentials"}, "ground_state": {"method": "r²SCAN", "program": "dft", "energy_above_hull_meV_per_atom": 3, "magnetic_order": "none"}, "notes_on_the_results": {"notes": ["The gradients are for atoms at rest. Vzz is the tensor's principal value of largest size. A coupling is the size of eQVzz/h, for the isotope's tabulated quadrupole moment Q (Stone, IAEA, INDC(NDS)-0833, 2021, and for Bi arXiv:2503.19488).", "At Bi, a coarser mesh of k-points changes the gradient by 8%.", "By Löwdin's projections in the DFT code, Bi's p orbital along the axis of Vzz holds 1.05 electrons, and the two across it 1.03 each on average. These counts move charge from anions to cations, so they compare only between sites with like neighbours, and to about 0.03 electron. In our tests an imbalance of under 0.2 electron followed the gradient poorly.", "The gradient at Pt is what is left of large parts that cancel.", "At Pt and Sn, a coarser mesh of k-points may change the gradient by up to a quarter, or by 0.04 × 10²¹ V/m² where it is small.", "Where the asymmetry is near 1, Vzz's sign and axis say little.", "The remaining notes are on the crystal's structure and ground state.", "Learned potentials relaxed some other structures of this formula and put them higher, and DFT didn't calculate them, so one may still be lower."]}, "run_times": {"this_property": ["r²SCAN single point with electric field gradients (8 atoms, 2,288 k-points): 1.8 min on 4 vCPUs (Intel Xeon).", "r²SCAN single point with electric field gradients on a coarser k-mesh as a check (8 atoms, 1,056 k-points): 73 s on 4 vCPUs (Intel Xeon).", "r²SCAN single point (8 atoms, 504 k-points): 30 s on 4 vCPUs (AMD EPYC).", "Together these used 14 vCPU-minutes."]}}